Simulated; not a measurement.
{"formula": "Ba3CdTc2O9", "space_group": "P-3m1", "property": "refractive index and optical absorption", "method": {"name": "r²SCAN by independent particles, moved to HSE06's gap, without excitons, local fields, phonons or spin–orbit coupling", "program": "dft", "known_error": "We have no test on magnets, and in our tests on 54 other crystals with direct gaps over 1.2 eV, it missed the refractive index measured below the gap by 3% on average."}, "notes": ["The onsets share the error of HSE06's gap. In our one test on a magnet of a 4d or 5d metal HSE06's gap was about 2 eV wider than the measured one, and in 44 magnetic insulators of 3d metals it missed by 0.7 eV on average.", "The remaining notes are on the crystal's structure and ground state.", "r²SCAN can choose the wrong magnetic order, or give one to a crystal that really has none."], "caution": "Some of these results are doubtful; see the notes after them.", "structure": {"cell": {"a": 5.804, "c": 7.158}, "sites": [["Ba", "1a", 0, 0, 0], ["Ba", "2d", "1/3", "2/3", 0.3376], ["Cd", "1b", 0, 0, 0.5], ["Tc", "2d", "1/3", "2/3", 0.8403], ["O", "3e", 0.5, 0, 0], ["O", "6i", 0.1782, 0.8218, 0.6875]], "relaxed_in": "r²SCAN", "starting_structure": "a calculated one from the Alexandria database"}, "values": {"refractive_index_at_long_wavelengths": 2.93, "electronic_permittivity": 8.95, "refractive_index_at_589_nm": 2.11, "refractive_index_at_589_nm_by_polarisation": {"across c": 1.28, "along c": 1.19}, "birefringence_at_long_wavelengths": 1.325, "birefringence_at_589_nm": 0.582, "abbe_number": null, "onset_of_direct_absorption_at_1_per_μm_eV": 1.49, "onset_above_band_gap_eV": 0.03, "onset_of_direct_absorption_at_10_per_μm_eV": 1.7, "direct_absorption_at_589_nm_per_μm": 47, "efficiency_of_an_ideal_solar_cell_0.5_μm_thick_by_direct_absorption_percent": 30.9}, "ground_state": {"method": "r²SCAN", "program": "dft", "energy_above_hull_meV_per_atom": 0, "magnetic_order": "antiferromagnetic", "kind_of_order_is_decided_in_this_method": false}, "notes_on_the_results": {"notes": ["Every transition is moved up by 1.28 eV, which makes the least direct gap 1.46 eV, as in HSE06. That is also its band gap.", "The transition across r²SCAN's least direct gap is forbidden or nearly so: its Kane energy 2|p|²/m is under 0.01 eV. No transition at that point up to 3.0 eV higher has a mean Kane energy of 1 eV.", "Some polarisation reaches 1 per μm at 1.47 eV, and at 1.71 eV all of them do, a spread of 0.23 eV. By axis, it is first reached at 1.50 eV across c and 1.48 eV along c.", "Up to 8 eV, the mean ε₂, smoothed by 0.1 eV, has 6 peaks, of which the lowest in energy and the most prominent are 25 at 1.9 eV, 4.3 at 2.7 eV, 3.8 at 3.1 eV and 4.5 at 6.9 eV.", "Light of 589 nm lies above the direct gap, so the index there is the real part of a complex one, which we haven't tested and which can change fast with the wavelength. The mean index doesn't rise from 656 nm to 486, where it is 3.78 and 2.20, so it has no Abbe number.", "The mean indices, the absorption, its onsets and the efficiency are from n and k averaged over the three principal polarisations, whose permittivities are the eigenvalues of the complex tensor. The electronic permittivity is the mean of those eigenvalues in the static limit, and so needn't be the mean index squared. At 589 nm the three polarisations have indices of 1.73, 2.28 and 2.31, and coefficients 4πk/λ of 132, 4.3 and 5.6 per μm. The calculated state has less symmetry than the space group, so the principal polarisations aren't those that the space group singles out, and this spectrum is that of one domain. A figure across c is from ε averaged over that plane. The onsets that are given for single polarisations are for linear ones, which needn't be these. Where the polarisations differ much, a real film or powder can be far from their mean, depending on its grains' size and orientation. For the first polarisation, ε₁ is negative, and a flat face would reflect 85% of the light, so the coefficient says how fast light dies away inside the crystal, and not how much of a beam is absorbed. Strong transitions at lower photon energies push at least one polarisation's ε₁ near or below zero there. Local fields and those transitions' lifetimes would move and weaken that resonance, so the values at this wavelength are only rough.", "Sunlight (AM1.5G) offers 30.6 mA/cm² above the band gap of 1.46 eV, of which a film 500 nm thick on a mirror, with no reflection at its front, absorbs 29.0. With only the radiative loss of a perfect absorber with that gap, a film's efficiency would be 30.9%. That is as uncertain as the absorption near the edge.", "Part of the solar current comes from photon energies at which a polarisation has a negative ε₁, and a flat face would reflect over 90% of its light. Leaving those k out would lower the efficiency from 30.9 to 27.2%.", "The shift exceeds the gap that it corrects, so the strength of the absorption near the edge is uncertain. Where that absorption is strong, the index is uncertain too, even at long wavelengths. In a magnet one shift for all transitions is crude, and those within an ion's own shell, which colour many such crystals, are missing. Its magnetic order, with its orbitals, has less symmetry than the given structure, and so adds to any difference between polarisations. Domains, or warmth, would average that part out.", "The order of its spins splits polarisations that the given structure makes alike, so the spread of the onsets is unsure, and the birefringence may owe something to that order.", "HSE06 can hold up moments and open a false gap in a compound of a 4d or 5d metal that is really a metal, as many ruthenates and molybdates are.", "The remaining notes are on the crystal's structure and ground state.", "The magnetic order is in doubt, since the runs that ranked the orders may have filled the orbitals differently.", "In its magnetic order, a distortion strains the crystal by up to 1.5% and shifts atoms by up to 0.02 Å, which is averaged out in the structure that is given.", "Without a U, the gap in r²SCAN of a compound with moments on an open d shell can be several times too narrow."]}, "run_times": {"this_property": ["HSE06 single point with band energies (30 atoms, 30 k-points, bands at 9 k-points, spin-polarised): 58 s on 16 vCPUs (AMD EPYC).", "HSE06 single point with band energies (30 atoms, 30 k-points, bands at 9 k-points, spin-polarised): 2.1 min on 32 vCPUs (Intel Xeon).", "PBEsol+U single point, 6 runs (30 atoms, 9 k-points, spin-polarised): 14 to 22 s each on 4 vCPUs (Intel Xeon), summing to 1.9 min.", "PBEsol+U search for the lowest filling of the orbitals (30 atoms, 9 k-points, spin-polarised, light settings): 8.2 min on 4 vCPUs (Intel Xeon).", "r²SCAN single point with independent-particle optics (30 atoms, 144 k-points, 274 bands, k·p interpolation between the k-points, spin-polarised): 2.0 min on 16 vCPUs (AMD EPYC).", "r²SCAN single point with independent-particle optics (30 atoms, 144 k-points, 1 k-point for the optics, 85 empty bands, spin-polarised): 34 s on 16 vCPUs (AMD EPYC).", "Together these used 2.7 vCPU-hours."]}}